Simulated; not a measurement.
{"formula": "ZrCrPt6", "space_group": "P4/mmm", "property": "Bader charges", "method": {"name": "r²SCAN, with Bader's analysis of the density", "program": "our DFT code", "known_error": "In our tests on over 100 crystals, our DFT code's and VASP's mean charges of an element differed by 0.01 e in the median, and by about 0.3 e at most, in perchlorates, where our DFT code's match a calculation with all the electrons."}, "notes": ["Sites are numbered by element in the order of the structure's list, and are given only where an element's atoms differ by 0.05 e or more.", "A Bader charge is not an oxidation state: in a salt it's usually smaller, and in an alloy it also counts how the atoms share the space.", "Our own script averages the atoms' charges, and gives any maximum of the density on a bond between two like atoms of a non-metal or metalloid to those atoms.", "Electrons between the atoms, as in an electride, count as an atom's unless the density has a maximum there.", "The values leave out spin–orbit coupling.", "The remaining notes are on the crystal's structure and ground state.", "r²SCAN puts the magnetic metals Cr, Fe and Co too low in energy beside many of their compounds, so one that has been made can seem unstable, most of all where that element is among its competing phases.", "r²SCAN can give a metal moments that are too large, or that the real one lacks, and can choose the wrong order."], "caution": "The crystal's structure or ground state is in some doubt; see the notes after the results.", "structure": {"cell": {"a": 3.965, "c": 7.939}, "sites": [["Zr", "1a", 0, 0, 0], ["Cr", "1b", 0, 0, 0.5], ["Pt", "1c", 0.5, 0.5, 0], ["Pt", "1d", 0.5, 0.5, 0.5], ["Pt", "4i", 0, 0.5, 0.2537]], "relaxed_in": "r²SCAN", "starting_structure": "a calculated one from the Alexandria database"}, "values": {"mean_charges_e": {"Zr": 1.95, "Cr": 1.15, "Pt": -0.52}, "charges_of_unlike_sites_e": {"Pt1": -0.61, "Pt2": -0.43, "Pt3": -0.51}, "mean_basin_volumes_Å3": {"Zr": 11.2, "Cr": 9.9, "Pt": 17.3}}, "ground_state": {"method": "r²SCAN", "program": "our DFT code", "energy_above_hull_meV_per_atom": 9, "magnetic_order": "antiferromagnetic", "kind_of_order_is_decided_in_this_method": false}, "notes_on_the_results": {"notes": ["The remaining notes are on the crystal's structure and ground state.", "The magnetic order is undecided, since the lowest states are too close to rank with confidence."]}, "run_times": {"this_property": ["Our DFT code, r²SCAN single point with Bader charges (16 atoms, 392 k-points, spin-polarised): 63 s on 16 vCPUs (AMD EPYC)."]}}